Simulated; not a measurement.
{"formula": "MgSiO3", "space_group": "C2/c", "property": "point defect", "of": {"defect": "Al on Si's site"}, "method": {"name": "r²SCAN supercell at one k-point, searched from several starting structures in PBEsol, relaxed in VASP, given its energies by single points in our DFT code, corrected for its size, and set against HSE06's band edges", "program": "VASP 6.6.1 for the supercells' structures, with our DFT code for their energies, our DFT code for the band edges and the permittivity, and pydefect 0.10.1 for the correction", "known_error": "Twenty-four acceptors' levels were 0.26 eV from measured ones on average, and mostly too deep; formation energies were 0.5 eV off for Schottky and Frenkel pairs, nearly all in halides, and a like calculation of neutral oxygen vacancies was 0.8 eV off. All those tests but the oxygen vacancies' had VASP's energies for the supercells, and not our DFT code's. The cells weren't relaxed again in our DFT code, which would usually change the energies only slightly. A capture's relaxation and emission peak are more sensitive to that."}, "notes": ["Charges from +3 to −1 were calculated, in a supercell of 80 atoms whose images lie 10.1 Å apart. There, at one mean-value k-point, away from Γ, VASP relaxed 15 defect structures with PBEsol, and then, with r²SCAN, the best at each charge that the defect held. A relaxation stops, often at its first step in the second functional, once it is predicted to gain under 4 meV more in the first or 8 meV in the second, and that gain is counted. One that runs out of steps may have up to 50 meV left. The size correction (after Kumagai and Oba) uses a static permittivity of 6.0 to 7.0 by axis.", "The remaining notes are on the crystal's structure and ground state.", "The gap in r²SCAN is typically 20 to 30% too narrow, by our tests."], "caution": "Some of these results are doubtful; see the notes after them.", "values": {"host_band_gap_eV": 6.58, "stable_charges": null, "transition_levels": [{"charges": "+2/+1", "above_valence_band_eV": null, "below_conduction_band_eV": null}, {"charges": "+1/0", "above_valence_band_eV": null, "below_conduction_band_eV": null}, {"charges": "0/-1", "above_valence_band_eV": 1.62, "below_conduction_band_eV": 4.96}], "formation_energy_with_fermi_level_at_valence_band_top_eV": {"+2": null, "+1": null, "0": 2.27, "-1": 3.89}, "formation_energy_with_fermi_level_in_mid_gap_eV": 0.6, "growth_for_these_energies": {"favours_the_defect": "most", "chemical_potentials_from_elements_at_0_K_eV": {"Al": -6.67, "Si": -6.86}, "in_equilibrium_with": ["O₂ gas at 1000 K and 1 bar", "solid SiO₂ from the Materials Project", "solid Mg₂SiO₄ from the Materials Project", "solid Mg₂Al₄Si₅O₁₈ from the Materials Project"]}, "unpaired_electrons": {"+2": null, "+1": 0, "0": 1, "-1": 0}, "capture_of_a_carrier": {"charge_before": 0, "captures": "electron", "zero_phonon_line_eV": 4.96, "relaxation_energy_eV": null, "mean_phonon_energy_meV": null, "huang_rhys_factor": null, "classical_barrier_to_nonradiative_capture_eV": null, "emission_peak_if_radiative_eV": null, "emission_width_at_300_K_eV": null}}, "structure": {"cell": {"a": 10.064, "b": 8.719, "c": 5.309, "beta": 112.5}, "sites": [["Mg", "4e", 0, 0.0976, 0.25], ["Mg", "4e", 0, 0.7378, 0.25], ["Si", "8f", 0.2081, 0.4097, 0.2039], ["O", "8f", 0.1183, 0.0931, 0.6647], ["O", "8f", 0.1222, 0.2521, 0.1579], ["O", "8f", 0.1513, 0.4709, 0.8827]], "relaxed_in": "r²SCAN", "starting_structure": "a calculated one from the Materials Project"}, "ground_state": {"method": "r²SCAN", "program": "our DFT code", "energy_above_hull_meV_per_atom": 7, "magnetic_order": "none"}, "notes_on_the_results": {"notes": ["Aligned by the mean electrostatic potential, HSE06's valence-band top lies 0.87 eV below r²SCAN's, and its conduction-band bottom 0.24 eV above r²SCAN's, whose gap is 5.47 eV with the supercell's settings. Unless it is said below, a deep level stays put while those edges move, so its depth changes by that edge's shift.", "The formation energies and levels are from single points in our DFT code with r²SCAN, at the same k-point, on the structures that VASP relaxed: the perfect cell's and the defect's at charges of +3, +2, +1, 0 and −1. The elements' energies are our DFT code's too, as the chemical potentials are. The structures, the spins, the orbitals that decide which states count and the relaxation that follows a capture are VASP's. So are r²SCAN's own gap and band edges above.", "At a charge of −1, it has 4 O at 1.69 to 1.79 Å, where Si had 4 O at 1.59 to 1.67 Å. At a charge of 0, with one unpaired electron and 66% of the atoms' spin on one O, it has 4 O at 1.70 to 1.77 Å, where Si had 4 O at 1.59 to 1.67 Å. At a charge of +2, with one unpaired electron and 67% of the atoms' spin on one O, it has 4 O at 1.70 to 1.87 Å, where Si had 4 O at 1.59 to 1.67 Å (of which 1 O is now 2.09 Å away), and lies 1.0 Å off the site, and one O atom has moved 1.3 Å off its site, and two O have formed a bond of 1.37 Å.", "At a charge of 0 the defect can capture an electron from the conduction-band bottom, which frees 4.96 eV. The energy that the atoms then give to phonons is too sensitive to the small forces that were left on the initial structure, so it isn't given, and nor is what follows from it. Any error in HSE06's gap passes into these energies.", "The closed shell at a charge of +1 came out unstable beside a stable open one, from whose structure it wasn't started. So a lower form or spin of it may have been missed, and its energy and levels aren't settled.", "These numbers aren't settled, and are only for information. With the Fermi level at the valence-band top, the formation energy came out at 2.42 eV at a charge of +1.", "O₂ is taken as no richer than at 1000 K and 1 bar, and all else is at 0 K. With the Fermi level less than 2.69 eV below the conduction-band bottom its energy is below zero, so it would form until it had pushed the Fermi level back.", "Its structure at a charge of +1 isn't described here, and may differ by bonds that are broken or made. Only the nearest neighbours are listed, so longer bonds may be left out. HSE06 often makes so wide a gap too narrow, by a few tenths of an eV or, in the widest, by over 2 eV, so levels may lie further from one edge or both than is given, and one just inside the true gap may be missed. The edges' error also passes into the formation energies of charged states, and of those with a shallow or localised carrier.", "With two or more holes, this defect may have a lower structure than the search found, since two O atoms can then bond, and not every pair was tried. So the values that this is likeliest to change aren't given, and the others are for the structures that were found.", "The remaining notes are on the crystal's structure and ground state.", "The crystal lies 7 meV per atom above another structure of this formula, a measured one (COD 1548551) in space group P2_1/c."]}, "run_times": {"this_property": ["Our DFT code, r²SCAN single point, 7 runs: from 10 s (20 atoms, 45 k-points) to 51 s (80 atoms, 1 k-point, spin-polarised, charged cell) on 4 vCPUs, summing to 3.1 min.", "Our DFT code, HSE06 single point with band energies (20 atoms, 30 k-points, bands at 1 k-point): 41 s on 16 vCPUs (AMD EPYC).", "Our DFT code, r²SCAN single point with band energies (20 atoms, 100 k-points, bands at 4 k-points): 12 s on 4 vCPUs (AMD EPYC).", "Our DFT code, r²SCAN DFPT Γ-point phonons, permittivity and Born charges with their ground state (20 atoms, 45 k-points, further k-points of its own for the field's response): 2.0 min on 4 vCPUs (Intel Xeon Platinum 8488C).", "pydefect, finite-size charge corrections, 18 runs: 2 to 3 s each on 4 vCPUs (AMD EPYC), summing to 47 s.", "Its runs, timed or not, include those on the perfect crystal, and any on an element, but not those behind its hull of competing phases."]}}